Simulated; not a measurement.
{"formula": "Li3CeNp2S6", "space_group": "C2/m", "property": "relaxed structure and formation energy", "method": {"name": "r²SCAN", "program": "dft", "known_error": "On compounds of Pa to Cm in our tests, with or without rVV10, it missed over 50 measured formation enthalpies by 0.07 to 0.08 eV per atom and 147 volumes by 2.2% on average."}, "notes": ["A learned potential took the relaxation's first steps, and DFT finished it. No distortion of lower symmetry was looked for, except any that an order of spins or orbitals brings, so the crystal may be unstable against one.", "The hull is built from a list of measured and predicted phases of these elements, in the same method. Most of those were relaxed by a learned potential and then loosely by DFT, which in a few left the potential's cell as it was.", "In our tests the cohesive energies of Th to Cm missed by up to 1 eV per atom.", "A label such as Li1 counts that element's sites, in the structure's order.", "The formation energy is relative to bcc Li, fcc Ce, α-Np and orthorhombic S₈.", "Our list of phases has no other structure of this formula, so none was compared.", "r²SCAN leaves the 4f electron of trivalent Ce at the Fermi level, which can make an insulator a metal. A partly filled 4f shell has several states in r²SCAN, and a calculation can end in one that is up to 0.1 eV per atom above the lowest.", "A partly filled 5f shell has several states in r²SCAN, and a calculation can end in one that is up to 0.1 eV per atom above the lowest, with another gap and another ranking of the magnetic orders.", "The moments on neptunium are the spins alone, without the orbital moment, which opposes the spin and is usually as large or larger. The real moments on neptunium, and their order, may be quite different, or they may vanish.", "Neptunium has no stable isotope, so this crystal is radioactive.", "r²SCAN can choose the wrong magnetic order, or give one to a crystal that really has none.", "The moment on Ce is the spin alone, without the orbital moment, which opposes the spin and is usually larger."], "values": {"formation_energy_eV_per_atom": -1.953, "energy_above_hull_meV_per_atom": 30, "cohesive_energy_eV_per_atom": 4.88, "band_gap_eV": 0.34, "gap_is_direct": true, "least_direct_gap_eV": 0.34, "density_g_per_cm3": 5.2, "volume_Å3_per_atom": 22.0, "magnetic_order": "ferromagnetic", "kind_of_order_is_decided_in_this_method": true, "net_moment_μB_per_formula_unit": 9.0, "dimensions_of_bonding": 3, "is_polar": false, "nearest_neighbours_Å": {"Li–S": 2.73, "Np–S": 2.81, "Ce–S": 2.84}, "neighbours": {"Li1": "6 S (2 at 2.76 and 4 at 2.81 Å) [LiS₆ octahedron, angles 86 to 94°]", "Li2": "6 S (2 at 2.73, 2 at 2.80 and 2 at 2.84 Å) [LiS₆ octahedron, angles 86 to 93°]", "Ce": "6 S (4 at 2.84 and 2 at 2.85 Å) [CeS₆ octahedron]", "Np": "6 S at 2.81 Å [NpS₆ octahedron]", "S1": "3 Li (1 at 2.76 and 2 at 2.84 Å), 2 Np at 2.81 Å and 1 Ce at 2.85 Å", "S2": "3 Li (1 at 2.73, 1 at 2.80 and 1 at 2.81 Å), 2 Np at 2.81 Å and 1 Ce at 2.84 Å"}, "shortest_distances_of_other_pairs_Å": {"Li–Np": 3.85, "Li–Ce": 3.88}, "lowest_mixture_of_other_formulas": [{"formula": "Np2S3", "space_group": "Pnma", "share_of_atoms": 0.417, "formation_energy_eV_per_atom": -2.181, "structure_is_from": "the Materials Project"}, {"formula": "LiCeS2", "space_group": "Pnma", "share_of_atoms": 0.333, "formation_energy_eV_per_atom": -2.09, "structure_is_by_analogy": true}, {"formula": "Li2S", "space_group": "Fm-3m", "share_of_atoms": 0.25, "formation_energy_eV_per_atom": -1.511, "structure_is_from": "the Materials Project"}], "energy_above_that_mixture_meV_per_atom": 30}, "structure": {"cell": {"a": 7.02, "b": 12.164, "c": 6.609, "beta": 110.68}, "sites": [["Li", "2a", 0, 0, 0], ["Li", "4g", 0, 0.3295, 0], ["Ce", "2d", 0, 0.5, 0.5], ["Np", "4h", 0, 0.1664, 0.5], ["S", "4i", 0.2469, 0, 0.7548], ["S", "8j", 0.2468, 0.1689, 0.2462]], "relaxed_in": "r²SCAN", "before_relaxation": {"source": "a calculated one from the Alexandria database", "left_out_as_compressed": true, "compared_with": "the relaxed cell, which is over 3% larger"}}, "notes_on_the_results": {"notes": ["Through its 6 S, each Li shares edges with 6 Li, 2 Ce and 4 Np, and corners with 2 Ce and 4 Np. Through its 6 S, Ce shares edges with 6 Li and 6 Np, and corners with 6 Li. Through its 6 S, Np shares edges with 6 Li, 3 Ce and 3 Np, and corners with 6 Li.", "The band gap is direct, at the zone-boundary point k = (0, 1, 0). Both edges of the gap belong to the majority spin. The valence bands are as high at Γ, to within 0.01 eV. r²SCAN puts the filled 5f levels of neptunium too high and the empty ones too low, so the real gap may be much wider than r²SCAN's. Here k is in the reciprocal axes of the conventional cell.", "Its bands and formation energy have no values with spin–orbit coupling, since the further runs for that didn't find the crystal's gap again, even without the coupling. In r²SCAN their gaps are 0.11 eV with it and 0.22 eV without it, on their own k-mesh."]}, "run_times": {"relaxation_and_ground_state": ["The learned potential PET-OMat, first guess at the structure, which DFT may not use (12 atoms): 8 s on 4 vCPUs (AMD EPYC).", "r²SCAN single point, 6 runs (12 atoms, spin-polarised): from 2.2 min to 4.1 min (both of those: 80 k-points, light settings) on 4 vCPUs (Intel Xeon), summing to 18 min.", "r²SCAN single point, 19 runs (spin-polarised): from 37 s (24 atoms, 40 k-points, light settings) to 35 min (24 atoms, 90 k-points) on 16 vCPUs (Intel Xeon), summing to 2.3 h.", "r²SCAN relaxation, with its SCF unconverged, 3 runs (spin-polarised): from 1.8 min (12 atoms, 180 k-points) to 2.9 min (24 atoms, 40 k-points) on 16 vCPUs (Intel Xeon), summing to 6.9 min.", "r²SCAN relaxation, 3 runs (12 atoms, spin-polarised): from 2.9 min (135 k-points, 4 steps) to 16 min (180 k-points, 8 steps) on 16 vCPUs (Intel Xeon), summing to 31 min.", "r²SCAN relaxation (24 atoms, 40 k-points, spin-polarised, 4 steps): 14 min on 32 vCPUs (Intel Xeon).", "r²SCAN single point with band energies, 3 runs (12 atoms, 192 k-points, spin-polarised): from 2.5 min to 6.7 min (both of those: bands at 151 k-points) on 16 vCPUs, summing to 12 min.", "r²SCAN single point with band energies (12 atoms, 48 k-points, bands at 14 k-points, spin-polarised): 2.3 min on 4 vCPUs (Intel Xeon).", "r²SCAN+SOC single point with band energies, 2 runs (12 atoms, 48 k-points): 4.1 min (bands at 14 k-points) and 8.0 min (with a search for the band edges over many further k-points) on 16 vCPUs (Intel Xeon).", "Together these used 61 vCPU-hours."]}}